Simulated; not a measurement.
{"material": "amorphous Ta₅₅Ba₁₉Ge₁₅Si₁₁ oxide", "family": "optical oxide films and glasses", "design": {"base": "Ta", "second": "Ge", "second_percent": 15, "third": "Ba", "third_percent": 19, "fourth": "Si", "fourth_percent": 11}, "nominal_atomic_percent": {"Ba": 6.16, "Ge": 4.86, "O": 67.59, "Si": 3.57, "Ta": 17.83}, "method": "The learned potential PET-MAD-S 1.6 cooled 6 melts of about 101 atoms (starting temperature 4000 to 4400 K) at 88 to 97 K/ps, with its pressure corrected to DFT's, to 45% of their starting temperature, and then to 300 K in a few ps. r²SCAN+rVV10 then relaxed each glass's atoms and volume at 0 K. Springs kept the hot anions from pairing. So fast a quench leaves more disorder than a real glass has, and the composition may really crystallise or unmix. VASP then calculated the cells in r²SCAN+rVV10 at one k-point, without spin. A learned potential proposes how the ions follow a strain or a field, and directions in which it slides are pinned. That can leave one cell's modulus a fifth too high. The moduli are Voigt's averages, an upper bound. Neighbours are counted within 1.32 times the cation's usual distance to its three nearest anions, and their means are over the cations. The mean bond length averages each kind of bond's median. The formation energy is from the elements' crystals and molecules, with no correction. The electrons' responses are plain r²SCAN's. The spectrum is of independent electrons on a finer mesh, with the empty bands raised by HSE06's shift. Tauc's line is fitted where α is 30,000 to 200,000 per cm, and no gap is given where it ends well below the cells' lowest transitions. The index is at 633 nm, from ε∞ in a finite field, with that spectrum's dispersion.", "check_against_measurements": {"summary": "Against measurements on dense films and bulk glasses of oxides and oxynitrides, this method's mean error, and its root-mean-square error in a change, were: density 1% low and 5% (45 cases); Young's modulus 18% low and 21% (29 cases); index 1% high and 3% (34 cases); dielectric constant κ 3% low and 37% (76 cases); Tauc gap 13% low and 23% (31 cases, and 1 with no value). Over amorphous materials of all sorts, they were 1% high and 2% for 50 bond lengths, and 1% high and 13% for 53 coordination numbers. No formation energy or thermal conductivity was compared.", "properties": {"density": {"bar": "met", "least_change_taken_as_resolved": "12%"}, "Young's modulus": {"bar": "missed, with an error in a change of 21% (23% among films), against a bar of 11% and 64% for predicting no change", "least_change_taken_as_resolved": "26%"}, "refractive index": {"bar": "missed, with an error in a change of 4.1% among films, against a bar of 3.5% and 19% for predicting no change", "least_change_taken_as_resolved": "7%"}, "dielectric constant κ": {"bar": "missed, with an error in a change of 37% (45% among films), against a bar of 15% and 90% for predicting no change", "least_change_taken_as_resolved": "57%"}, "Tauc gap": {"bar": "missed, with an error in a change of 23%, against a bar of 9% and 39% for predicting no change", "least_change_taken_as_resolved": "26%"}, "mean bond length": {"bar": "missed, with an error in a change of 2.7% among films, against a bar of 2% and 22% for predicting no change", "least_change_taken_as_resolved": "4%"}, "mean coordination number": {"bar": "missed, with an error in a change of 13% (15% among films), against a bar of 10% and 69% for predicting no change", "least_change_taken_as_resolved": "17%"}}}, "density_g_per_cm3": {"mean": 6.088, "standard_error": 0.062, "cells": 6}, "youngs_modulus_gpa": {"mean": 67.015, "standard_error": 4.502, "cells": 6}, "refractive_index": {"mean": 1.882, "standard_error": 0.017, "cells": 4}, "static_dielectric_constant": {"mean": 13.33, "standard_error": 0.713, "cells": 4}, "tauc_gap_ev": {"mean": 5.06, "standard_error": 0.013, "cells": 4}, "mean_coordination": {"mean": 5.665, "standard_error": 0.071, "cells": 6}, "mean_bond_length_angstrom": {"mean": 2.135, "standard_error": 0.009, "cells": 6}, "formation_energy_ev_per_atom": {"mean": -2.91, "standard_error": 0.005, "cells": 6}, "neighbours": {"Ba": {"O": {"number": 8.027, "median_distance_angstrom": 2.801}}, "Ge": {"O": {"number": 4.233, "median_distance_angstrom": 1.764}}, "O": {"Ba": {"number": 0.723, "median_distance_angstrom": 2.801}, "Ge": {"number": 0.309, "median_distance_angstrom": 1.764}, "Si": {"number": 0.214, "median_distance_angstrom": 1.626}, "Ta": {"number": 1.47, "median_distance_angstrom": 1.961}}, "Si": {"O": {"number": 4.0, "median_distance_angstrom": 1.626}}, "Ta": {"O": {"number": 5.593, "median_distance_angstrom": 1.961}}}, "spectrum": {"note": "Near and below the gap it includes the defect states that so fast a quench leaves.", "photon_energy_ev": [4.1, 4.6, 5.1, 5.6, 6.1, 6.6, 7.1, 7.6, 8.1], "epsilon_2": [0.0, 0.004, 0.044, 0.55, 1.794, 3.097, 3.899, 4.004, 3.763]}, "notes_on_the_results": {"remarks": ["HSE06's highest filled and lowest empty levels at Γ, which may be a defect's, lie 4.97, 4.93, 4.52, 5.07 eV apart in the cells. It puts the six levels on each side of the gap 1.09 eV further apart, on average, than r²SCAN does.", "Tauc's line is fitted to the cells' mean r²SCAN spectrum of independent electrons, raised by that much, where α is 30,000 to 200,000 cm⁻¹. α first reaches 10,000 cm⁻¹ at 5.25 eV and 100,000 cm⁻¹ at 5.75 eV.", "The cells' own indices are 1.831, 1.903, 1.900, 1.892, and those cells' mean density is 6.079 g/cm³."]}, "run_times": ["melt and quench on the learned potential PET-MAD-S 1.6 (with VASP's single points, to correct its pressure), 6 runs (99 to 102 atoms): 7,231 to 9,898 s each on 4 vCPUs (AMD EPYC).", "r²SCAN+rVV10 relaxation in VASP, 6 runs (99 to 102 atoms): 1,099 to 3,183 s each on 16 vCPUs (AMD EPYC).", "r²SCAN response to a field in VASP, 4 runs (99 to 102 atoms): 1,517 to 4,054 s each on 16 vCPUs (AMD EPYC, Intel Xeon).", "r²SCAN+rVV10 force constants in VASP, 4 runs (99 to 102 atoms): 1,159 to 2,604 s each on 16 vCPUs (AMD EPYC, Intel Xeon).", "r²SCAN+rVV10 elastic constants in VASP, 6 runs (99 to 102 atoms): 1,693 to 3,395 s each on 16 vCPUs (AMD EPYC).", "HSE06 levels in VASP, 4 runs (99 to 102 atoms): 218 to 445 s each on 16 vCPUs (AMD EPYC).", "r²SCAN optical spectrum in VASP, 4 runs (99 to 102 atoms): 822 to 1,632 s each on 16 vCPUs (AMD EPYC).", "r²SCAN response to a field in VASP (again, by damped steps, as the Born charges had missed their sum rule) (101 atoms): 2,562 s on 16 vCPUs (AMD EPYC)."]}